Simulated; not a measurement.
{"formula": "SmPd2Al3", "space_group": "P6/mmm", "property": "sound speeds, the Debye temperature, and rough estimates of the thermal conductivity", "method": {"name": "Christoffel's equation for sound, starting from the crystal as relaxed in vdW-DF3-opt2", "program": "VASP 6.6.1", "run_in": "vdW-DF3-opt2", "by_quantity": ["Debye temperature, longitudinal speed of sound, transverse speed of sound: vdW-DF3-opt2, from the elastic constants"], "in_general": "The elastic constants, from strained cells in the ground state's own method, give the speeds and the Debye temperature. Cahill's model gives the conductivity of a glass, and Slack's formula a rough one for the crystal, with no scattering calculated and the anharmonicity guessed from Poisson's ratio. In our test on 51 measured crystals, with r²SCAN's elastic constants, Slack's was typically off by a factor of 2.6, either way. The ground state's own program gives the stresses. Our own scripts fit the elastic constants to them, and apply the published formulas.", "caveats": ["Our PAW files hold the 4f electrons of Sm in the core, as those of a trivalent ion, so its 4f moments and levels are left out unless a method treats that shell by name."]}, "values": {"longitudinal_sound_speed_of_a_polycrystal_in_km/s": 5.38, "shear_sound_speed_of_a_polycrystal_in_km/s": 3.0, "Debye_mean_of_the_sound_speeds_in_km/s": 3.34, "highest_sound_speed_in_any_direction_in_km/s": 5.87, "lowest_sound_speed_in_any_direction_in_km/s": 2.88, "acoustic_impedance_of_a_polycrystal_in_MRayl": 37.3, "Debye_temperature_from_the_elastic_constants_in_K": 381, "least_lattice_thermal_conductivity_at_300_K_by_Cahill's_model_in_W/(m_K)": 0.84, "lattice_thermal_conductivity_at_300_K_by_Slack's_formula_in_W/(m_K)": null}, "structure": {"cell": {"a": 5.401, "c": 4.215}, "sites": [["Sm", "1a", 0, 0, 0], ["Pd", "2c", "1/3", "2/3", 0], ["Al", "3g", 0.5, 0, 0.5]], "relaxed_in": "vdW-DF3-opt2", "starting_structure": "a measured one from the Crystallography Open Database"}, "notes_on_the_results": {"notes": ["Sound, from the elastic constants by VASP's vdW-DF3-opt2: in a polycrystal 5.38 km/s lengthwise and 3.00 in shear, from a bulk modulus of 118 GPa, a shear modulus of 62.4 GPa and a density of 6.93 g/cm³. Its acoustic impedance is 37.3 MRayl.", "The three waves' speeds in km/s are 5.21, 3.02 and 2.88 along a; 5.87, 3.02 and 3.02 along c. Over all directions they range from 2.88 to 5.87.", "Debye temperature: 381 K, from a mean speed of 3.34 km/s, which is over the single crystal's directions and weights the slowest waves most.", "Cahill's model gives 0.84 W/(m K) at 300 K for the conductivity that its lattice would have as a glass, which is roughly the least that it could have.", "In vdW-DF3-opt2 it is a metal, whose electrons carry and scatter heat, so Slack's estimate is left out."]}, "run_times": {"this_calculation": ["The learned potential PET-OMat, finite-difference Hessian to precondition DFT's relaxation, 4 runs (6 atoms): 1 to 10 s each on 4 vCPUs (AMD EPYC), summing to 21 s.", "VASP, vdW-DF3-opt2 relaxation in a fixed cell for the elastic constants, 4 runs (6 atoms, 2,704 k-points): from 74 s (1 step) to 10 min (2 steps) on 16 vCPUs, summing to 23 min.", "Together these used 6.1 vCPU-hours."]}}